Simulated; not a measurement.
{"formula": "BNH3F3", "space_group": "Pbca", "property": "refractive index and optical absorption", "method": {"name": "r²SCAN+rVV10 by independent particles, moved to HSE06's gap, without excitons, local fields, phonons or spin–orbit coupling", "program": "dft", "known_error": "In our tests on three crystals of molecules or rare-gas atoms the refractive index was 6 to 9% too high, partly because their relaxed cells are denser than the measured ones."}, "notes": ["The onsets rest on HSE06's gap, which is too narrow in such crystals, and leave out excitons, which lower a real edge and so take back much of that error, or reverse it. In our two tests, that gap lay 0.3 and 0.4 eV above the measured edge of absorption.", "The remaining notes are on the crystal's structure and ground state.", "In a crystal of molecules, the gap in r²SCAN+rVV10 was typically 35 to 45% narrower than by G₀W₀ in our tests."], "structure": {"cell": {"a": 7.814, "b": 9.075, "c": 7.811}, "sites": [["B", "8c", 0.1019, 0.1723, 0.1636], ["N", "8c", 0.2349, 0.0913, 0.0462], ["H", "8c", 0.1443, 0.5912, 0.0966], ["H", "8c", 0.202, -0.0161, 0.0256], ["H", "8c", 0.2423, 0.1404, 0.9287], ["F", "8c", 0.0552, 0.6746, 0.4215], ["F", "8c", 0.086, 0.0945, 0.317], ["F", "8c", 0.1596, 0.185, 0.6951]], "relaxed_in": "r²SCAN+rVV10", "starting_structure": "a measured one from the Crystallography Open Database"}, "values": {"refractive_index_at_long_wavelengths": 1.39, "electronic_permittivity": 1.93, "refractive_index_at_589_nm": 1.39, "refractive_index_at_589_nm_by_polarisation": {"along a": 1.4, "along b": 1.39, "along c": 1.4}, "birefringence_at_long_wavelengths": 0.004, "birefringence_at_589_nm": 0.004, "abbe_number": 130, "onset_of_direct_absorption_at_1_per_μm_eV": 10.19, "onset_above_band_gap_eV": 0.1, "onset_of_direct_absorption_at_10_per_μm_eV": 11.12, "direct_absorption_at_589_nm_per_μm": 0, "efficiency_of_an_ideal_solar_cell_0.5_μm_thick_by_direct_absorption_percent": 0.0}, "ground_state": {"method": "r²SCAN+rVV10", "program": "dft", "energy_above_hull_meV_per_atom": 0, "magnetic_order": "none"}, "notes_on_the_results": {"notes": ["Every transition is moved up by 1.48 eV, which makes the least direct gap 10.09 eV, as in HSE06. That is also its band gap.", "The transition across r²SCAN+rVV10's least direct gap, at Γ, is allowed: its Kane energy 2|p|²/m is 1.23 eV, as a mean over polarisations (3.7 along a, 0.00 along b and 0.00 along c). Another strong transition lies only 0.12 eV higher, and isn't counted.", "Some polarisation reaches 1 per μm at 10.11 eV, and at 10.28 eV all of them do, a spread of 0.18 eV. By axis, it is first reached at 10.11 eV along a, 10.26 eV along b and 10.28 eV along c.", "Up to 17 eV, the mean ε₂, smoothed by 0.1 eV, has a peak of 1.6 at 14.4 eV.", "The remaining notes are on the crystal's structure and ground state.", "Its volume ends 7% smaller than in the measured structure from which it began. The calculation leaves out thermal and zero-point expansion."]}, "run_times": {"this_property": ["HSE06 single point with band energies (64 atoms, 8 k-points, bands at 4 k-points): 25 s on 16 vCPUs (AMD EPYC).", "r²SCAN+rVV10 single point with independent-particle optics (64 atoms, 36 k-points, 305 bands, k·p interpolation between the k-points): 49 s on 16 vCPUs (AMD EPYC).", "r²SCAN+rVV10 single point with independent-particle optics (64 atoms, 36 k-points, 1 k-point for the optics, 127 empty bands): 28 s on 16 vCPUs (AMD EPYC).", "Together these used 27 vCPU-minutes."]}}